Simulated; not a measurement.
{"formula": "CaPd4Cu2", "space_group": "I4/mmm", "property": "electric field gradients and quadrupole couplings", "method": {"name": "r²SCAN", "program": "our DFT code", "known_error": "In our tests on 74 crystals, 83 quadrupole couplings of various elements lay typically 10% from the measured ones, and within 25% four times in five, though small ones can be far off."}, "notes": ["The gradients are for atoms at rest. Vzz is the tensor's principal value of largest size. A coupling is the size of eQVzz/h, for the isotope's tabulated quadrupole moment Q (Stone, IAEA, INDC(NDS)-0833, 2021).", "The gradient at Pd is what is left of large parts that cancel. In our repeats of gradients over 0.3 × 10²¹ V/m² that passed our other checks, our DFT code's and VASP's sizes differed by over a quarter at 3 of 36 sites of Pd and 12 of 55 of Pt."], "caution": "Some of these results are doubtful; see the notes after them.", "values": {"sites": {"Ca": {"Vzz_1e21_V_per_m2": 0.59, "asymmetry": 0.0, "isotope": "43Ca", "quadrupole_coupling_size_MHz": 0.584, "highest_NQR_line_MHz": 0.125}, "Pd": {"Vzz_1e21_V_per_m2": 6.0, "asymmetry": 0.47, "isotope": "105Pd", "quadrupole_coupling_size_MHz": 95.7, "highest_NQR_line_MHz": 27.6}, "Cu": {"Vzz_1e21_V_per_m2": 0.32, "asymmetry": 0.0, "Vzz_axis": "along c (towards a neighbouring Cu)", "isotope": "63Cu", "quadrupole_coupling_size_MHz": 1.72, "highest_NQR_line_MHz": 0.86}}}, "structure": {"cell": {"a": 6.593, "c": 5.094}, "sites": [["Ca", "2a", 0, 0, 0], ["Pd", "8h", 0.2977, 0.2977, 0], ["Cu", "4d", 0, 0.5, 0.25]], "relaxed_in": "r²SCAN", "starting_structure": "a calculated one from the Alexandria database"}, "ground_state": {"method": "r²SCAN", "program": "our DFT code", "energy_above_hull_meV_per_atom": 77, "magnetic_order": "none"}, "notes_on_the_results": {"notes": ["At Cu, a coarser mesh of k-points changes the gradient by 15%.", "By Löwdin's projections, Cu's d orbitals hold 9.77 electrons, and dxy + dx²−y² − (dxz + dyz)/2 − dz² is +0.01, with z along the axis of Vzz. These counts move charge from anions to cations, so they compare only between sites with like neighbours, and to about 0.03 electron. A positive imbalance makes Vzz more positive, but uneven p orbitals, which aren't counted, often outweigh it.", "At Ca and Pd, a coarser mesh of k-points may change the gradient by up to a quarter, or by 0.04 × 10²¹ V/m² where it is small."]}, "run_times": {"this_property": ["Our DFT code, r²SCAN single point with electric field gradients (7 atoms, 16×16×16 k-mesh): 12 s on 16 vCPUs (AMD EPYC).", "Our DFT code, r²SCAN single point with electric field gradients (7 atoms, 13×13×13 k-mesh): 25 s on 4 vCPUs (AMD EPYC).", "Our DFT code, r²SCAN single point (7 atoms, 768 k-points): 21 s on 4 vCPUs (AMD EPYC).", "Together these used 6.3 vCPU-minutes."]}}